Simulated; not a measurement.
{"material": "amorphous Y₀.₈Sr₀.₂O₁.₄ on Si", "family": "amorphous insulators on silicon, germanium and other cubic channels", "design": {"channel": "Si", "host": "Y", "guest": "Sr", "share": 0.2, "nitrogen": 0}, "what": "one periodic stack of partly crystallised Y₀.₈Sr₀.₂O₁.₄ and Si(001), with two interfaces", "formula": "Sr9Y36O79Si88", "method": "A stack is periodic, with two abrupt interfaces on Si(001), and has no native oxide, interlayer, hydrogen or fixed charge. The insulator has just enough extra anions to take the electrons of the faces' cut bonds. The insulator was melted and quenched between the faces by the learned potential PET-MAD, with every mass set to 25 u, under restraints that keep the channel whole, its back bonds free of anions, the anions apart and the film unpolarised. Then r²SCAN relaxed it for up to about eight steps at one k-point, with the channel's inner planes held, and lined up the two sides by the potentials at their atoms. The insulator's edges are medians over 6 cells of the glass alone, which PET-MAD quenched and r²SCAN relaxed. They are from PBE0 with 1/ε∞ of exact exchange, in one snapshot of PET-MAD's zero-point and 300 K vibrations. The channel's edges are HSE06's at r²SCAN's lattice, with the valence edge raised as spin–orbit coupling raises r²SCAN's. The code is our DFT code, but for the channel's lattice and spin–orbit shift and the glass's ε∞, which are VASP's.", "check_against_measurements": {"summary": "This method failed its check, against internal photoemission from one group on 12 channels and photoemission from seven groups on silicon. Between channels, a change in the insulator's conduction edge over the channel's valence edge was 0.68 eV off (root mean square), where 0.5 was allowed and predicting no change gives 0.70. A change of insulator was 0.69 eV off for electrons, against 0.64, and 0.87 for holes, against 0.92. Without silica, both were about twice as far off as predicting no change. Against internal photoemission, the conduction edges of insulators other than silica lay 0.5 eV too low on silicon, on average, and 0.5 eV too high on germanium. Barriers for holes were 0.7 eV too high on average, and Al₂O₃'s and HfO₂'s on silicon 0.9 to 2.3 eV too high. Nine of the alloy channels weren't compared, SiGe among them. The channel's gap, which the barrier for electrons subtracts, is unchecked, as are the density, the permittivity and the bonds.", "properties": {}}, "caveats": ["The potential feels no long-range field, and it sets where the ions near the interface end up, and so the interface's dipole. Melting eight pairs again in r²SCAN moved their mean barriers by up to 0.7 eV, and the standard errors leave that out.", "A stack has a gap if r²SCAN gives it over 0.3 eV at its one k-point. The others are averaged in, and the mean is unsound if they are the majority.", "By our own rule, a cell is partly crystallised if its cations' strongest Bragg peak is over half a perfect crystal's. Glassy ones have 0.15 to 0.4 of it, and some lie between.", "The hybrid's gaps of these glasses can miss those of real films by about 2 eV either way. Silica's is 9.9 eV against a measured 8.9 (Afanas'ev and Stesmans, 2000)."], "against_photoemission": "This very pair wasn't compared. In the check's Y₂O₃ on Si, the insulator's conduction edge over the channel's valence edge is 0.13 eV below the median of 2 series of measurements (whose values span 0.4 eV), and the barrier for holes is 0.14 eV below the median of 2 series of measurements (whose values span 0.8 eV). This design may miss by another amount.", "this_stack": {"electron_barrier_ev": 1.556, "hole_barrier_ev": 2.629, "r2scan_gap_at_one_k_point_ev": 1.251}, "mean_of_all_stacks": {"electron_barrier_ev": 1.334, "hole_barrier_ev": 2.851, "percent_with_a_gap": 100.0}, "partly_crystallised": true, "strongest_bragg_peak_of_the_cations": 0.542, "mean_atom_of_the_channel_faces": {"bonds_to_insulator_anions": 2.0, "bonds_to_insulator_cations": 0.0, "bonds_along_the_face": 0.0, "share_with_under_four_bonds": 0.0}, "largest_force_left_ev_angstrom": 0.087, "quench_ps": 13.8, "structure_from_learned_potential": {"lattice_angstrom": [[10.88, 0.0, 0.0], [0.0, 10.88, 0.0], [0.0, 0.0, 30.974]], "sites_fractional": [["Si", 0.964, 0.9775, 0.4429], ["Si", 0.2502, 0.2583, 0.4354], ["Si", 0.0223, 0.5088, 0.4383], ["Si", 0.2132, 0.7383, 0.442], ["Si", 0.5131, 0.0164, 0.4358], ["Si", 0.717, 0.2301, 0.4417], ["Si", 0.466, 0.4715, 0.4405], ["Si", 0.7647, 0.7539, 0.4429], ["Si", 0.1206, 0.3725, 0.3915], ["Si", 0.3695, 0.1217, 0.3938], ["Si", 0.1103, 0.8762, 0.3968], ["Si", 0.368, 0.6298, 0.4001], ["Si", 0.615, 0.3718, 0.3965], ["Si", 0.8639, 0.1231, 0.3983], ["Si", 0.626, 0.8685, 0.3972], ["Si", 0.8755, 0.6206, 0.397], ["Si", 0.992, 0.244, 0.3519], ["Si", 0.2436, 0.9949, 0.3521], ["Si", 0.9957, 0.7467, 0.3513], ["Si", 0.2508, 0.5025, 0.3516], ["Si", 0.4956, 0.2482, 0.3505], ["Si", 0.7472, 0.9961, 0.3519], ["Si", 0.4969, 0.7474, 0.3535], ["Si", 0.7465, 0.4969, 0.3532], ["Si", 0.125, 0.125, 0.3073], ["Si", 0.375, 0.375, 0.3073], ["Si", 0.125, 0.625, 0.3073], ["Si", 0.375, 0.875, 0.3073], ["Si", 0.625, 0.125, 0.3073], ["Si", 0.875, 0.375, 0.3073], ["Si", 0.625, 0.625, 0.3073], ["Si", 0.875, 0.875, 0.3073], ["Si", 0.0, 0.0, 0.2634], ["Si", 0.25, 0.25, 0.2634], ["Si", 0.0, 0.5, 0.2634], ["Si", 0.25, 0.75, 0.2634], ["Si", 0.5, 0.0, 0.2634], ["Si", 0.75, 0.25, 0.2634], ["Si", 0.5, 0.5, 0.2634], ["Si", 0.75, 0.75, 0.2634], ["Si", 0.125, 0.375, 0.2195], ["Si", 0.375, 0.125, 0.2195], ["Si", 0.125, 0.875, 0.2195], ["Si", 0.375, 0.625, 0.2195], ["Si", 0.625, 0.375, 0.2195], ["Si", 0.875, 0.125, 0.2195], ["Si", 0.625, 0.875, 0.2195], ["Si", 0.875, 0.625, 0.2195], ["Si", 0.0, 0.25, 0.1756], ["Si", 0.25, 0.0, 0.1756], ["Si", 0.0, 0.75, 0.1756], ["Si", 0.25, 0.5, 0.1756], ["Si", 0.5, 0.25, 0.1756], ["Si", 0.75, 0.0, 0.1756], ["Si", 0.5, 0.75, 0.1756], ["Si", 0.75, 0.5, 0.1756], ["Si", 0.125, 0.125, 0.1317], ["Si", 0.375, 0.375, 0.1317], ["Si", 0.125, 0.625, 0.1317], ["Si", 0.375, 0.875, 0.1317], ["Si", 0.625, 0.125, 0.1317], ["Si", 0.875, 0.375, 0.1317], ["Si", 0.625, 0.625, 0.1317], ["Si", 0.875, 0.875, 0.1317], ["Si", 0.0001, 0.003, 0.0875], ["Si", 0.2539, 0.2478, 0.0888], ["Si", 0.0019, 0.4991, 0.0869], ["Si", 0.2537, 0.7498, 0.0857], ["Si", 0.5018, 0.0003, 0.086], ["Si", 0.7518, 0.2518, 0.0855], ["Si", 0.5011, 0.5032, 0.0872], ["Si", 0.7505, 0.7509, 0.0874], ["Si", 0.1328, 0.3726, 0.0449], ["Si", 0.3831, 0.1343, 0.0426], ["Si", 0.1345, 0.8868, 0.0441], ["Si", 0.3834, 0.6275, 0.04], ["Si", 0.6322, 0.3867, 0.0423], ["Si", 0.8817, 0.1305, 0.0404], ["Si", 0.6292, 0.8765, 0.0413], ["Si", 0.8833, 0.6326, 0.0435], ["Si", 0.0369, 0.2323, 0.9976], ["Si", 0.2452, 0.026, 0.9986], ["Si", 0.9924, 0.7817, 0.0018], ["Si", 0.2701, 0.4798, 0.0001], ["Si", 0.4869, 0.284, 0.9996], ["Si", 0.7738, 0.984, 0.9981], ["Si", 0.5313, 0.7332, 0.9945], ["Si", 0.7442, 0.5288, 0.9978], ["O", 0.7239, 0.6826, 0.4865], ["Y", 0.6106, 0.4862, 0.6367], ["O", 0.3169, 0.145, 0.8788], ["O", 0.1626, 0.2486, 0.8077], ["O", 0.996, 0.2935, 0.952], ["Y", 0.8223, 0.2624, 0.7194], ["Sr", 0.715, 0.1148, 0.6315], ["O", 0.9042, 0.6843, 0.7487], ["O", 0.9108, 0.671, 0.8867], ["O", 0.5503, 0.2393, 0.9553], ["Sr", 0.5996, 0.8159, 0.8024], ["Y", 0.0682, 0.5647, 0.7302], ["Y", 0.2322, 0.9584, 0.8909], ["O", 0.9068, 0.2065, 0.6574], ["O", 0.1679, 0.7713, 0.8643], ["Y", 0.2466, 0.441, 0.8143], ["Y", 0.3802, 0.6278, 0.7298], ["O", 0.4449, 0.9578, 0.4769], ["Sr", 0.9032, 0.8936, 0.9034], ["O", 0.6295, 0.1652, 0.7042], ["Y", 0.5273, 0.9928, 0.719], ["O", 0.4463, 0.2311, 0.5422], ["O", 0.0559, 0.0987, 0.5748], ["O", 0.3191, 0.5615, 0.5513], ["O", 0.8365, 0.0928, 0.7622], ["O", 0.9814, 0.4455, 0.4835], ["O", 0.9496, 0.6578, 0.5532], ["O", 0.6026, 0.1467, 0.8757], ["O", 0.4858, 0.6686, 0.6141], ["O", 0.3385, 0.9961, 0.5733], ["Y", 0.3326, 0.8416, 0.6255], ["O", 0.013, 0.8831, 0.6868], ["O", 0.1931, 0.2287, 0.4833], ["O", 0.7058, 0.4218, 0.697], ["O", 0.0646, 0.531, 0.8029], ["O", 0.0134, 0.4176, 0.8775], ["O", 0.489, 0.7798, 0.9474], ["Y", 0.5249, 0.3195, 0.7282], ["O", 0.5482, 0.0348, 0.7889], ["Y", 0.1723, 0.9702, 0.5381], ["Y", 0.0049, 0.2494, 0.5232], ["O", 0.8629, 0.8676, 0.4575], ["O", 0.4156, 0.8952, 0.8599], ["O", 0.7662, 0.2932, 0.4857], ["Sr", 0.355, 0.6136, 0.905], ["O", 0.3815, 0.6029, 0.8165], ["Y", 0.0137, 0.3558, 0.6221], ["O", 0.6529, 0.5094, 0.5627], ["O", 0.3525, 0.3678, 0.4491], ["O", 0.1686, 0.2538, 0.6556], ["Y", 0.0072, 0.5406, 0.9315], ["Y", 0.1743, 0.2608, 0.7276], ["O", 0.8829, 0.8818, 0.9871], ["Y", 0.5702, 0.4827, 0.8154], ["Y", 0.907, 0.4079, 0.8172], ["Y", 0.0044, 0.7125, 0.8229], ["O", 0.5841, 0.2958, 0.6159], ["O", 0.642, 0.6319, 0.9803], ["Sr", 0.2815, 0.5226, 0.6344], ["O", 0.4424, 0.3216, 0.8092], ["Sr", 0.3696, 0.1638, 0.6296], ["O", 0.6807, 0.823, 0.879], ["O", 0.0617, 0.0573, 0.88], ["Y", 0.8746, 0.8998, 0.7381], ["Y", 0.1264, 0.2555, 0.8897], ["O", 0.2161, 0.9804, 0.7996], ["Y", 0.3004, 0.7919, 0.8119], ["Y", 0.5547, 0.9539, 0.9078], ["Y", 0.0542, 0.0619, 0.6503], ["Y", 0.5188, 0.6466, 0.5424], ["Y", 0.7165, 0.6242, 0.8958], ["O", 0.5966, 0.8351, 0.557], ["O", 0.5689, 0.6071, 0.7584], ["O", 0.4986, 0.4951, 0.4905], ["Y", 0.6995, 0.1548, 0.8124], ["O", 0.2208, 0.7975, 0.4907], ["O", 0.5528, 0.4889, 0.8868], ["O", 0.8764, 0.217, 0.8432], ["O", 0.5117, 0.9569, 0.6468], ["Y", 0.1953, 0.9041, 0.7248], ["O", 0.4013, 0.8382, 0.7476], ["Sr", 0.9616, 0.7289, 0.6309], ["O", 0.6141, 0.1208, 0.4544], ["O", 0.6868, 0.0999, 0.5536], ["Y", 0.3166, 0.367, 0.5242], ["O", 0.7569, 0.5498, 0.8309], ["O", 0.0078, 0.0314, 0.4896], ["O", 0.3702, 0.174, 0.7315], ["O", 0.2015, 0.5331, 0.9581], ["O", 0.1614, 0.8053, 0.5804], ["O", 0.6836, 0.8473, 0.7222], ["O", 0.2808, 0.3992, 0.8829], ["O", 0.9288, 0.8954, 0.8085], ["Y", 0.7364, 0.6128, 0.7217], ["O", 0.2454, 0.9881, 0.6615], ["Y", 0.4527, 0.2937, 0.8933], ["O", 0.4509, 0.4687, 0.6832], ["Y", 0.509, 0.0165, 0.539], ["O", 0.0801, 0.0845, 0.7309], ["O", 0.8762, 0.3538, 0.5654], ["O", 0.0411, 0.7358, 0.9562], ["O", 0.7321, 0.0228, 0.9493], ["O", 0.1398, 0.1282, 0.9819], ["Y", 0.6439, 0.8091, 0.6296], ["Sr", 0.7728, 0.2433, 0.9241], ["Sr", 0.8149, 0.9142, 0.5404], ["O", 0.1653, 0.7292, 0.7626], ["O", 0.6915, 0.3332, 0.7804], ["O", 0.8049, 0.4892, 0.9509], ["O", 0.2721, 0.7114, 0.6761], ["O", 0.3773, 0.3807, 0.982], ["O", 0.742, 0.6461, 0.6528], ["Y", 0.6399, 0.2951, 0.5484], ["O", 0.2484, 0.4624, 0.7399], ["O", 0.8147, 0.9049, 0.6169], ["Y", 0.0212, 0.0834, 0.806], ["O", 0.0538, 0.526, 0.6559], ["Y", 0.1432, 0.6509, 0.5353], ["Y", 0.3629, 0.1213, 0.8068], ["Y", 0.8297, 0.5265, 0.5265], ["O", 0.1418, 0.3658, 0.5622], ["O", 0.3061, 0.9682, 0.956], ["O", 0.9771, 0.3722, 0.7431], ["O", 0.1236, 0.6157, 0.456]]}, "structure_after_r2scan": {"lattice_angstrom": [[10.88, 0.0, 0.0], [0.0, 10.88, 0.0], [0.0, 0.0, 30.974]], "sites_fractional": [["Si", 0.9666, 0.9777, 0.4425], ["Si", 0.2522, 0.2597, 0.4345], ["Si", 0.0251, 0.507, 0.4381], ["Si", 0.2143, 0.7381, 0.4416], ["Si", 0.5154, 0.0174, 0.4351], ["Si", 0.7169, 0.2322, 0.4414], ["Si", 0.4681, 0.4708, 0.44], ["Si", 0.7679, 0.7536, 0.442], ["Si", 0.1219, 0.3724, 0.3909], ["Si", 0.371, 0.1218, 0.3936], ["Si", 0.1123, 0.8765, 0.3967], ["Si", 0.3704, 0.6308, 0.4003], ["Si", 0.6157, 0.3722, 0.3959], ["Si", 0.8655, 0.1249, 0.3988], ["Si", 0.6281, 0.8688, 0.3971], ["Si", 0.8768, 0.6188, 0.3969], ["Si", 0.9926, 0.2442, 0.3515], ["Si", 0.2447, 0.9956, 0.3517], ["Si", 0.9965, 0.7467, 0.3512], ["Si", 0.2522, 0.5037, 0.3515], ["Si", 0.496, 0.2486, 0.3502], ["Si", 0.7488, 0.9972, 0.352], ["Si", 0.4983, 0.7486, 0.3531], ["Si", 0.7472, 0.4971, 0.3527], ["Si", 0.125, 0.125, 0.3073], ["Si", 0.375, 0.375, 0.3073], ["Si", 0.125, 0.625, 0.3073], ["Si", 0.375, 0.875, 0.3073], ["Si", 0.625, 0.125, 0.3073], ["Si", 0.875, 0.375, 0.3073], ["Si", 0.625, 0.625, 0.3073], ["Si", 0.875, 0.875, 0.3073], ["Si", 0.0, 0.0, 0.2634], ["Si", 0.25, 0.25, 0.2634], ["Si", 0.0, 0.5, 0.2634], ["Si", 0.25, 0.75, 0.2634], ["Si", 0.5, 0.0, 0.2634], ["Si", 0.75, 0.25, 0.2634], ["Si", 0.5, 0.5, 0.2634], ["Si", 0.75, 0.75, 0.2634], ["Si", 0.125, 0.375, 0.2195], ["Si", 0.375, 0.125, 0.2195], ["Si", 0.125, 0.875, 0.2195], ["Si", 0.375, 0.625, 0.2195], ["Si", 0.625, 0.375, 0.2195], ["Si", 0.875, 0.125, 0.2195], ["Si", 0.625, 0.875, 0.2195], ["Si", 0.875, 0.625, 0.2195], ["Si", 0.0, 0.25, 0.1756], ["Si", 0.25, 0.0, 0.1756], ["Si", 0.0, 0.75, 0.1756], ["Si", 0.25, 0.5, 0.1756], ["Si", 0.5, 0.25, 0.1756], ["Si", 0.75, 0.0, 0.1756], ["Si", 0.5, 0.75, 0.1756], ["Si", 0.75, 0.5, 0.1756], ["Si", 0.125, 0.125, 0.1317], ["Si", 0.375, 0.375, 0.1317], ["Si", 0.125, 0.625, 0.1317], ["Si", 0.375, 0.875, 0.1317], ["Si", 0.625, 0.125, 0.1317], ["Si", 0.875, 0.375, 0.1317], ["Si", 0.625, 0.625, 0.1317], ["Si", 0.875, 0.875, 0.1317], ["Si", 0.0002, 0.0018, 0.0877], ["Si", 0.2539, 0.2468, 0.0889], ["Si", 0.0017, 0.4983, 0.0875], ["Si", 0.2535, 0.7493, 0.0862], ["Si", 0.5014, 0.9999, 0.0864], ["Si", 0.7517, 0.251, 0.086], ["Si", 0.5012, 0.5025, 0.0874], ["Si", 0.7503, 0.7501, 0.0877], ["Si", 0.1303, 0.3713, 0.0456], ["Si", 0.3821, 0.1313, 0.0427], ["Si", 0.1329, 0.8837, 0.0444], ["Si", 0.381, 0.6261, 0.0405], ["Si", 0.631, 0.3837, 0.0426], ["Si", 0.8796, 0.1281, 0.041], ["Si", 0.627, 0.8747, 0.042], ["Si", 0.8823, 0.6297, 0.0442], ["Si", 0.0344, 0.2303, 0.9989], ["Si", 0.2421, 0.023, 0.9993], ["Si", 0.9905, 0.7776, 0.0025], ["Si", 0.268, 0.4772, 0.001], ["Si", 0.4854, 0.2814, 1.0], ["Si", 0.7725, 0.98, 0.9991], ["Si", 0.5296, 0.7306, 0.9957], ["Si", 0.7425, 0.5268, 0.9989], ["O", 0.7286, 0.6844, 0.4864], ["Y", 0.6109, 0.4829, 0.6363], ["O", 0.3158, 0.1376, 0.8789], ["O", 0.1628, 0.2417, 0.8083], ["O", 0.9929, 0.2902, 0.9531], ["Y", 0.821, 0.2572, 0.7192], ["Sr", 0.7169, 0.1086, 0.6307], ["O", 0.9025, 0.6776, 0.749], ["O", 0.9084, 0.6648, 0.8869], ["O", 0.5469, 0.2363, 0.9553], ["Sr", 0.595, 0.8104, 0.8037], ["Y", 0.0652, 0.5554, 0.7305], ["Y", 0.2312, 0.9522, 0.8903], ["O", 0.9074, 0.2001, 0.6577], ["O", 0.1637, 0.7637, 0.8644], ["Y", 0.2435, 0.4347, 0.8158], ["Y", 0.3755, 0.6206, 0.7302], ["O", 0.4458, 0.9577, 0.4757], ["Sr", 0.9036, 0.8864, 0.9042], ["O", 0.6294, 0.1587, 0.7037], ["Y", 0.5279, 0.9854, 0.7193], ["O", 0.4469, 0.2275, 0.5431], ["O", 0.0596, 0.0951, 0.5757], ["O", 0.319, 0.5574, 0.5502], ["O", 0.8365, 0.0874, 0.7617], ["O", 0.9882, 0.4435, 0.4839], ["O", 0.9503, 0.6501, 0.5526], ["O", 0.6029, 0.1394, 0.8758], ["O", 0.4854, 0.6632, 0.613], ["O", 0.3384, 0.9904, 0.5729], ["Y", 0.3336, 0.8361, 0.6245], ["O", 0.0122, 0.878, 0.6862], ["O", 0.195, 0.2295, 0.4824], ["O", 0.7054, 0.4184, 0.6971], ["O", 0.0619, 0.524, 0.8033], ["O", 0.0102, 0.4102, 0.8776], ["O", 0.4872, 0.7768, 0.9485], ["Y", 0.5271, 0.3164, 0.7262], ["O", 0.5462, 0.0279, 0.7892], ["Y", 0.1713, 0.963, 0.5382], ["Y", 0.0113, 0.2451, 0.5236], ["O", 0.8652, 0.8677, 0.4565], ["O", 0.4157, 0.8815, 0.861], ["O", 0.7636, 0.2986, 0.4853], ["Sr", 0.3537, 0.611, 0.9056], ["O", 0.3791, 0.5961, 0.8174], ["Y", 0.0153, 0.3488, 0.6218], ["O", 0.6549, 0.5062, 0.5627], ["O", 0.3538, 0.3688, 0.4487], ["O", 0.1687, 0.246, 0.6564], ["Y", 0.0057, 0.5352, 0.9315], ["Y", 0.1751, 0.2542, 0.7282], ["O", 0.8811, 0.8777, 0.9882], ["Y", 0.5672, 0.4764, 0.8158], ["Y", 0.9047, 0.4001, 0.8172], ["Y", 0.0007, 0.7048, 0.8229], ["O", 0.5883, 0.2919, 0.6161], ["O", 0.6407, 0.6303, 0.9819], ["Sr", 0.2817, 0.5201, 0.6329], ["O", 0.439, 0.3158, 0.8132], ["Sr", 0.369, 0.1575, 0.6288], ["O", 0.6801, 0.8163, 0.8797], ["O", 0.0598, 0.051, 0.881], ["Y", 0.8753, 0.8942, 0.7385], ["Y", 0.1232, 0.2488, 0.8908], ["O", 0.216, 0.974, 0.8019], ["Y", 0.2966, 0.7852, 0.8121], ["Y", 0.5542, 0.9475, 0.9085], ["Y", 0.0563, 0.0571, 0.6506], ["Y", 0.5185, 0.6415, 0.5414], ["Y", 0.7145, 0.6175, 0.8965], ["O", 0.5933, 0.8316, 0.5556], ["O", 0.5643, 0.5963, 0.7578], ["O", 0.5032, 0.4914, 0.4901], ["Y", 0.6982, 0.1474, 0.8121], ["O", 0.2212, 0.7955, 0.4907], ["O", 0.55, 0.4846, 0.8872], ["O", 0.8744, 0.2094, 0.8429], ["O", 0.5141, 0.9495, 0.6469], ["Y", 0.1952, 0.8951, 0.7238], ["O", 0.3999, 0.8317, 0.7482], ["Sr", 0.9612, 0.7232, 0.6298], ["O", 0.6149, 0.1223, 0.4549], ["O", 0.6864, 0.0956, 0.5529], ["Y", 0.3181, 0.3631, 0.5237], ["O", 0.7549, 0.5407, 0.8316], ["O", 0.0095, 0.029, 0.49], ["O", 0.3706, 0.172, 0.7326], ["O", 0.1994, 0.5298, 0.9588], ["O", 0.1626, 0.7977, 0.5804], ["O", 0.6835, 0.8405, 0.7251], ["O", 0.2767, 0.3929, 0.8845], ["O", 0.9297, 0.8893, 0.8084], ["Y", 0.7327, 0.6124, 0.7217], ["O", 0.2478, 0.9817, 0.6615], ["Y", 0.45, 0.2879, 0.8927], ["O", 0.4494, 0.4646, 0.6821], ["Y", 0.5077, 0.0149, 0.5377], ["O", 0.0833, 0.0755, 0.7319], ["O", 0.8796, 0.3483, 0.5651], ["O", 0.0376, 0.7313, 0.9566], ["O", 0.7296, 0.0178, 0.9503], ["O", 0.1382, 0.1271, 0.9835], ["Y", 0.6425, 0.8037, 0.6267], ["Sr", 0.7698, 0.2362, 0.9242], ["Sr", 0.8106, 0.9081, 0.5381], ["O", 0.1648, 0.7203, 0.7621], ["O", 0.6872, 0.3252, 0.7801], ["O", 0.8027, 0.4868, 0.9519], ["O", 0.2736, 0.7075, 0.6759], ["O", 0.3751, 0.3782, 0.9837], ["O", 0.7395, 0.6438, 0.6529], ["Y", 0.641, 0.2914, 0.548], ["O", 0.2466, 0.4554, 0.7412], ["O", 0.8134, 0.8987, 0.6148], ["Y", 0.0209, 0.0767, 0.8064], ["O", 0.0541, 0.519, 0.6561], ["Y", 0.1425, 0.6452, 0.5339], ["Y", 0.3614, 0.1177, 0.8067], ["Y", 0.8299, 0.5199, 0.5247], ["O", 0.1458, 0.3596, 0.5632], ["O", 0.2993, 0.9641, 0.9563], ["O", 0.9765, 0.3639, 0.7437], ["O", 0.1258, 0.6148, 0.4552]]}, "definitions": "The barrier for holes is the channel's valence edge less the insulator's, and that for electrons is the insulator's conduction edge less the channel's. By our own rule, the glass's valence edge passes over one filled level for every 20 anions, which in oxides usually puts it 0.2 to 0.7 eV under the highest, and with nitrogen can put it further. Its conduction edge passes over up to as many empty levels that are spread over fewer than ten atoms.", "run_times": ["r²SCAN and HSE06 on the channel's crystal in our DFT code (8 atoms): 26 s on 16 vCPUs (Intel Xeon).", "melt, quench and vibrations of the glass with PET-MAD, 6 runs (96 atoms): 1,679 to 1,989 s each on 4 vCPUs (AMD EPYC).", "r²SCAN relaxation of the glass in our DFT code, 6 runs (96 atoms): 78 to 909 s each on 16 vCPUs (AMD EPYC, Intel Xeon).", "levels of the glass in our DFT code, once with HSE06 and twice with dielectric-dependent PBE0, 6 runs (96 atoms): 176 to 402 s each on 16 vCPUs (AMD EPYC).", "melt and quench of the insulator on the channel with PET-MAD, 10 runs (212 atoms): 587 to 1,055 s each on 16 vCPUs (AMD EPYC, Intel Xeon).", "r²SCAN relaxation of the stack in our DFT code, 10 runs (212 atoms): 117 to 245 s each on 16 vCPUs (AMD EPYC, Intel Xeon)."]}